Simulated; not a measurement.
{"material": "Fm-3m YSe(100) on Cmmm Ta₅B₆(111)", "family": "joints between two conductors", "design": {"substrate": "Ta5B6", "film": "YSe", "fit": 1}, "method": "One abrupt interface between two stoichiometric slabs in vacuum, at 0 K, with the film strained to the substrate. Indices are on the axes of each space group's standard setting. Each crystal was relaxed beforehand in r²SCAN+rVV10 in VASP. The learned potential PET-MAD ranked its faces and endings, and with D3 chose the arrangement, and but for magnetic metals and some other magnets set the film's thinning and inner displacements and each slab's far face, which DFT holds as they are. r²SCAN+rVV10 in our DFT code (PAW, 480 eV, dipole correction) relaxed up to 6 Å on each side of the interface, and the same atoms of each slab alone, for up to three pairs of endings. The values are those of the pair with the highest work of separation less the cost of its two cuts, which is the potential's less what the bare slabs gain in DFT.", "check_against_measurements": {"summary": "The works were compared with published values for 30 pairs. The 6 pairs of solid elements, whose values rest on estimated surface energies, were 0.27 J/m² off (root mean square), but the 24 of a metal on a carbide, nitride or boride, mostly measured as liquid drops and then raised by 28% (the median by which the solid metals' calculated surface energies exceed their liquids' measured surface tensions), were 1.3 J/m² too high on average, and their differences hardly beat predicting none (1.15 against 1.26 J/m²). The work functions of 41 faces, nearly all of elements, were 0.31 eV off, and 0.11 eV too low on average. Works between other compounds, and the distance, are unchecked. About a fifth of the library was added after this comparison: most of its magnets, ordered alloys and semimetals, every crystal of over 24 atoms, and those with Pr, Nd or a noble gas.", "properties": {"work of separation": {"bar": "missed, with an error in a change of 1.18 J/m², against a bar of 0.45 and 1.44 for predicting no change", "least_change_taken_as_resolved": "1.45 J/m²"}, "contact potential": {"bar": "missed, with an error in a change of 0.41 eV, against a bar of 0.30 and 0.82 for predicting no change", "least_change_taken_as_resolved": "0.45 eV"}}}, "warnings": ["Nothing tests how far the two crystals would react in time, or whether this interface could be grown. Other faces, endings or oxygen contents can give very different values."], "caution": "Some of these results are doubtful; see the notes after them.", "substrate": {"formula": "Ta5B6", "space_group": "Cmmm", "lattice_lengths_A": [3.14, 22.601, 3.281], "face": "(111)", "cells_in_the_ending": 1, "outer_planes_before_relaxing": "Ta₂B, B at 0.3 Å, Ta₂B at 0.8 Å, B at 1.0 Å", "on_the_relaxed_bare_face": "each element's outermost atom lies at a depth of 0.0 Å for B and 0.1 Å for Ta", "bare_work_function_eV": 4.42}, "film": {"formula": "YSe", "space_group": "Fm-3m", "lattice_lengths_A": [5.742, 5.742, 5.742], "face": "(100)", "cells_in_the_ending": 1, "outer_planes_before_relaxing": "YSe, YSe at 2.9 Å", "on_the_relaxed_bare_face": "each element's outermost atom lies at a depth of 0.0 Å for Se and 0.4 Å for Y", "note": "The lattice lengths are the unstrained crystal's, and the bare levels the strained film's.", "bare_work_function_eV": 2.6}, "fit": "6 cells of YSe(100) on 2 of Ta₅B₆(111), with [03-1] along [10-1], in 103.2 Å² and 192 atoms; the film is strained by +4.4% and −0.1% in the plane and −0.4% along its normal", "values": {"work_of_separation_J_per_m2": 2.3, "shortest_distance_across_A": 2.44, "contact_potential_eV": -1.82}, "standard_errors": {"work_of_separation_J_per_m2": 0.05}, "definitions": {"work_of_separation_J_per_m2": "The energy to part the interface into two relaxed slabs, with the film still strained.", "shortest_distance_across_A": "The shortest distance between an atom of the substrate and one of the film.", "contact_potential_eV": "The film's work function less the substrate's, on the bare faces that join.", "standard_errors": "Rough allowances for tied endings, a field in a slab, charge in r²SCAN's bands or a semimetal's gap on the k-mesh. They aren't statistical, and leave out the method's own error."}, "search": ["the learned potential PET-MAD, with D3's dispersion, relaxed 30 placings of 3 pairs of endings, and has a work of separation of 2.45 J/m² for this one", "Ta₅B₆ ends, before relaxing and in one cell of its face, in Ta₂B, B at 0.3 Å, Ta₂B at 0.8 Å, B at 1.0 Å", "YSe ends, before relaxing and in one cell of its face, in YSe, YSe at 2.9 Å"], "other_endings": ["in the same DFT with Ta₅B₆ ending in Ta₂B, B at 0.3 Å, TaB₂ at 0.9 Å, Ta₂B at 1.7 Å, which ranks 0.09 J/m² behind: contact potential −1.83 eV and work of separation 2.21 J/m², with a bare work function of 4.43 eV for Ta₅B₆ and Y–B nearest across (its joined cell's furthest atom, of Y, moved 1.40 Å; less sure, for a rearranged joined cell)", "in the same DFT with Ta₅B₆ ending in TaB₂, Ta₂B at 0.8 Å, B at 1.0 Å, Ta₂B at 1.5 Å, which ranks 0.26 J/m² behind: contact potential −1.75 eV and work of separation 2.02 J/m², with a bare work function of 4.34 eV for Ta₅B₆ and Y–B nearest across (its joined cell's furthest atom, of Y, moved 1.15 Å)", "another pair of endings ties with the first, in this ranking or in the potential's alone, so its values could have come first"], "bonding": "shortest distance across 2.44 Å (Y–B, the film's atom first); contacts within 1.17 times their covalent radii and 0.7 Å of both atoms' shortest: Y–B 9.7 per nm² at 2.44–2.92 Å, Se–Ta 5.8 per nm² at 2.64–3.28 Å, Y–Ta 6.8 per nm² at 3.00–3.33 Å", "structure": {"cell_A": [[-9.083, 0.0, 0.0], [-3.456, -11.357, 0.0], [0.0, 0.0, 40.32]], "symbols": "B Ta B B Ta Ta B B Ta Ta B B Ta B B Ta Ta B B Ta Ta B B Ta B B Ta Ta B B Ta Ta B B Ta B B Ta Ta B B Ta Ta B B Ta B B Ta Ta B B Ta Ta B B Ta B B Ta Ta B B Ta Ta B B Ta B B Ta Ta B B Ta Ta B B Ta B B Ta Ta B B Ta Ta B B Ta B B Ta Ta B B Ta Ta B B Ta B B Ta Ta B B Ta Ta B B Ta B B Ta Ta B B Ta Ta B B Ta B B Ta Ta B B Ta Ta B Y Se Y Se Y Se Y Se Y Se Y Se Y Se Y Se Y Se Y Se Y Se Y Se Y Se Y Se Y Se Y Se Y Se Y Se Y Se Y Se Y Se Y Se Y Se Y Se Y Se Y Se Y Se Y Se Y Se Y Se", "substrate_atoms": 132, "positions_from_the_learned_potential_A": [[-7.38, -0.5, 6.77], [-5.14, -1.33, 6.94], [-7.38, -2.18, 6.94], [-5.11, -7.58, 7.44], [-7.39, -8.21, 7.49], [-5.12, -10.02, 7.68], [-7.4, -10.69, 7.52], [-8.48, -3.19, 7.89], [-6.21, -3.8, 8.17], [-8.47, -5.65, 8.34], [-6.2, -6.33, 8.21], [-5.02, -0.24, 8.95], [-7.32, -1.13, 9.08], [-5.02, -2.02, 9.12], [-7.3, -7.28, 9.63], [-5.03, -8.01, 9.73], [-7.3, -9.8, 9.87], [-5.04, -10.52, 9.95], [-6.12, -2.88, 10.31], [-8.39, -3.6, 10.38], [-6.12, -5.4, 10.56], [-8.39, -6.13, 10.64], [-7.22, -0.02, 11.19], [-4.95, -0.91, 11.27], [-7.22, -1.8, 11.37], [-4.94, -7.04, 11.89], [-7.21, -7.78, 11.95], [-4.94, -9.58, 12.13], [-7.21, -10.29, 12.2], [-8.3, -2.65, 12.57], [-6.03, -3.37, 12.65], [-8.3, -5.16, 12.83], [-6.03, -5.89, 12.9], [-3.76, -11.15, 13.43], [-7.11, -0.68, 13.52], [-4.84, -1.57, 13.61], [-7.11, -6.83, 14.13], [-4.84, -7.55, 14.21], [-7.11, -9.35, 14.39], [-4.85, -10.08, 14.46], [-5.92, -2.41, 14.81], [-8.2, -3.14, 14.88], [-5.92, -4.95, 15.08], [-8.2, -5.69, 15.13], [-5.93, -10.92, 15.7], [-4.74, -0.45, 15.78], [-7.02, -1.34, 15.83], [-4.75, -6.61, 16.44], [-7.02, -7.33, 16.49], [-4.78, -9.12, 16.64], [-7.04, -9.84, 16.72], [-8.11, -2.19, 17.04], [-5.81, -2.92, 17.1], [-8.11, -4.69, 17.28], [-5.82, -5.46, 17.4], [-3.59, -10.71, 18.05], [-6.94, -0.24, 17.91], [-4.65, -1.08, 18.18], [-6.94, -6.38, 18.77], [-4.69, -7.1, 18.84], [-7.0, -8.88, 18.89], [-4.69, -9.57, 18.9], [-5.75, -2.0, 19.17], [-7.96, -2.7, 19.34], [-5.75, -4.41, 19.49], [-8.0, -5.14, 19.44], [-2.84, -0.5, 6.77], [-0.6, -1.33, 6.94], [-2.84, -2.18, 6.94], [-9.66, -7.58, 7.44], [-2.85, -8.21, 7.49], [-9.66, -10.02, 7.68], [-11.94, -10.69, 7.52], [-3.94, -3.19, 7.89], [-1.67, -3.8, 8.17], [-3.93, -5.65, 8.34], [-10.74, -6.33, 8.21], [-0.48, -0.24, 8.95], [-2.77, -1.13, 9.08], [-9.57, -2.02, 9.12], [-2.76, -7.28, 9.63], [-9.57, -8.01, 9.73], [-11.84, -9.8, 9.87], [-9.58, -10.52, 9.95], [-1.58, -2.88, 10.31], [-3.85, -3.6, 10.38], [-10.66, -5.4, 10.56], [-3.85, -6.13, 10.64], [-2.67, -0.02, 11.19], [-0.4, -0.91, 11.27], [-2.67, -1.8, 11.37], [-9.48, -7.04, 11.89], [-2.67, -7.78, 11.95], [-9.48, -9.58, 12.13], [-11.75, -10.29, 12.2], [-3.76, -2.65, 12.57], [-1.49, -3.37, 12.65], [-3.76, -5.16, 12.83], [-10.57, -5.89, 12.9], [-8.3, -11.15, 13.43], [-2.57, -0.68, 13.52], [-9.38, -1.57, 13.61], [-2.57, -6.83, 14.13], [-9.38, -7.55, 14.21], [-11.66, -9.35, 14.38], [-9.39, -10.08, 14.44], [-1.39, -2.41, 14.83], [-3.65, -3.14, 14.9], [-10.47, -4.94, 15.08], [-3.66, -5.68, 15.15], [-10.48, -10.92, 15.66], [-0.2, -0.45, 15.78], [-2.47, -1.33, 15.88], [-9.3, -6.59, 16.39], [-2.49, -7.32, 16.5], [-9.31, -9.12, 16.6], [-11.59, -9.85, 16.69], [-3.55, -2.19, 17.09], [-1.29, -2.91, 17.16], [-3.55, -4.71, 17.34], [-10.38, -5.43, 17.4], [-8.13, -10.68, 18.02], [-2.4, -0.21, 18.02], [-9.18, -1.11, 18.2], [-2.42, -6.42, 18.83], [-9.24, -7.09, 18.67], [-11.49, -8.92, 18.82], [-9.27, -9.58, 18.84], [-1.12, -2.03, 19.32], [-3.42, -2.61, 19.41], [-10.28, -4.52, 19.6], [-3.47, -5.09, 19.58], [-5.65, -0.48, 33.18], [-6.52, -3.32, 33.55], [-6.52, -3.33, 30.6], [-5.65, -0.48, 30.47], [-5.66, -0.48, 27.69], [-6.52, -3.32, 27.69], [-6.58, -3.31, 24.81], [-5.68, -0.47, 24.79], [-5.49, -0.01, 20.68], [-6.72, -3.37, 21.95], [-9.26, -2.37, 33.18], [-10.12, -5.21, 33.55], [-10.12, -5.22, 30.6], [-9.26, -2.38, 30.47], [-9.26, -2.37, 27.69], [-10.12, -5.21, 27.69], [-10.17, -5.18, 24.92], [-9.3, -2.32, 24.83], [-9.55, -2.2, 21.92], [-10.1, -5.03, 22.19], [-3.78, -4.27, 33.18], [-4.64, -7.1, 33.55], [-4.64, -7.11, 30.6], [-3.78, -4.27, 30.47], [-3.78, -4.27, 27.69], [-4.64, -7.11, 27.69], [-4.62, -7.11, 24.9], [-3.85, -4.26, 24.87], [-3.86, -4.4, 22.03], [-4.59, -7.23, 22.12], [-7.38, -6.16, 33.18], [-8.25, -9.0, 33.55], [-8.25, -9.0, 30.6], [-7.38, -6.16, 30.47], [-7.38, -6.16, 27.69], [-8.25, -9.0, 27.69], [-8.22, -9.02, 24.83], [-7.4, -6.18, 24.76], [-7.31, -6.26, 21.51], [-8.01, -8.98, 21.96], [-10.99, -8.05, 33.18], [-11.85, -10.89, 33.55], [-11.85, -10.9, 30.6], [-10.99, -8.05, 30.47], [-10.99, -8.05, 27.69], [-11.85, -10.89, 27.69], [-11.84, -10.87, 24.83], [-10.94, -8.04, 24.74], [-10.91, -7.65, 21.49], [-11.67, -10.83, 22.0], [-5.51, -9.95, 33.18], [-2.91, -1.43, 33.55], [-2.91, -1.43, 30.6], [-5.51, -9.95, 30.47], [-5.51, -9.95, 27.69], [-2.92, -1.43, 27.69], [-2.97, -1.45, 24.83], [-5.5, -9.97, 24.75], [-5.2, -9.93, 21.34], [-3.24, -1.42, 21.96]], "relaxed_positions_A": [[-7.38, -0.5, 6.77], [-5.14, -1.33, 6.94], [-7.38, -2.18, 6.94], [-5.11, -7.58, 7.44], [-7.39, -8.21, 7.49], [-5.12, -10.02, 7.68], [-7.4, -10.69, 7.52], [-8.48, -3.19, 7.89], [-6.21, -3.8, 8.17], [-8.47, -5.65, 8.34], [-6.2, -6.33, 8.21], [-5.02, -0.24, 8.95], [-7.32, -1.13, 9.08], [-5.02, -2.02, 9.12], [-7.3, -7.28, 9.63], [-5.03, -8.01, 9.73], [-7.3, -9.8, 9.87], [-5.04, -10.52, 9.95], [-6.12, -2.88, 10.31], [-8.39, -3.6, 10.38], [-6.12, -5.4, 10.56], [-8.39, -6.13, 10.64], [-7.22, -0.02, 11.19], [-4.95, -0.91, 11.27], [-7.22, -1.8, 11.37], [-4.94, -7.04, 11.89], [-7.21, -7.78, 11.95], [-4.94, -9.58, 12.13], [-7.21, -10.29, 12.2], [-8.3, -2.65, 12.57], [-6.03, -3.37, 12.65], [-8.3, -5.16, 12.83], [-6.03, -5.89, 12.9], [-3.76, -11.15, 13.43], [-7.11, -0.68, 13.52], [-4.84, -1.57, 13.61], [-7.11, -6.83, 14.13], [-4.84, -7.55, 14.21], [-7.11, -9.36, 14.39], [-4.85, -10.08, 14.47], [-5.92, -2.42, 14.81], [-8.19, -3.15, 14.88], [-5.91, -4.95, 15.08], [-8.19, -5.69, 15.14], [-5.94, -10.92, 15.72], [-4.73, -0.45, 15.78], [-7.01, -1.35, 15.85], [-4.74, -6.62, 16.45], [-7.01, -7.33, 16.51], [-4.76, -9.12, 16.65], [-7.04, -9.84, 16.74], [-8.1, -2.2, 17.05], [-5.8, -2.93, 17.11], [-8.09, -4.7, 17.29], [-5.8, -5.46, 17.41], [-3.57, -10.73, 18.07], [-6.94, -0.25, 17.93], [-4.63, -1.09, 18.2], [-6.93, -6.39, 18.82], [-4.67, -7.09, 18.83], [-6.99, -8.89, 18.92], [-4.69, -9.58, 18.92], [-5.73, -2.02, 19.19], [-7.96, -2.72, 19.36], [-5.72, -4.4, 19.5], [-8.0, -5.12, 19.47], [-2.84, -0.5, 6.77], [-0.6, -1.33, 6.94], [-2.84, -2.18, 6.94], [-9.66, -7.58, 7.44], [-2.85, -8.21, 7.49], [-9.66, -10.02, 7.68], [-11.94, -10.69, 7.52], [-3.94, -3.19, 7.89], [-1.67, -3.8, 8.17], [-3.93, -5.65, 8.34], [-10.74, -6.33, 8.21], [-0.48, -0.24, 8.95], [-2.77, -1.13, 9.08], [-9.57, -2.02, 9.12], [-2.76, -7.28, 9.63], [-9.57, -8.01, 9.73], [-11.84, -9.8, 9.87], [-9.58, -10.52, 9.95], [-1.58, -2.88, 10.31], [-3.85, -3.6, 10.38], [-10.66, -5.4, 10.56], [-3.85, -6.13, 10.64], [-2.67, -0.02, 11.19], [-0.4, -0.91, 11.27], [-2.67, -1.8, 11.37], [-9.48, -7.04, 11.89], [-2.67, -7.78, 11.95], [-9.48, -9.58, 12.13], [-11.75, -10.29, 12.2], [-3.76, -2.65, 12.57], [-1.49, -3.37, 12.65], [-3.76, -5.16, 12.83], [-10.57, -5.89, 12.9], [-8.3, -11.15, 13.43], [-2.57, -0.68, 13.52], [-9.38, -1.57, 13.61], [-2.57, -6.83, 14.13], [-9.38, -7.55, 14.21], [-11.66, -9.35, 14.39], [-9.39, -10.08, 14.45], [-1.38, -2.42, 14.83], [-3.64, -3.14, 14.89], [-10.46, -4.94, 15.07], [-3.65, -5.68, 15.16], [-10.48, -10.92, 15.67], [-0.2, -0.46, 15.78], [-2.47, -1.34, 15.89], [-9.29, -6.6, 16.41], [-2.48, -7.32, 16.51], [-9.3, -9.13, 16.62], [-11.58, -9.85, 16.7], [-3.54, -2.2, 17.1], [-1.28, -2.92, 17.15], [-3.53, -4.72, 17.35], [-10.36, -5.43, 17.4], [-8.12, -10.69, 18.04], [-2.38, -0.21, 18.03], [-9.16, -1.12, 18.21], [-2.41, -6.43, 18.91], [-9.23, -7.09, 18.68], [-11.49, -8.94, 18.82], [-9.27, -9.59, 18.88], [-1.12, -2.06, 19.32], [-3.42, -2.64, 19.43], [-10.26, -4.51, 19.6], [-3.48, -5.1, 19.61], [-5.64, -0.46, 33.2], [-6.51, -3.29, 33.57], [-6.51, -3.3, 30.62], [-5.64, -0.46, 30.49], [-5.65, -0.46, 27.7], [-6.51, -3.3, 27.7], [-6.57, -3.27, 24.76], [-5.65, -0.45, 24.81], [-5.47, -0.04, 20.72], [-6.67, -3.35, 21.96], [-9.25, -2.35, 33.2], [-10.11, -5.19, 33.57], [-10.11, -5.19, 30.62], [-9.25, -2.35, 30.49], [-9.25, -2.35, 27.7], [-10.11, -5.19, 27.7], [-10.16, -5.12, 24.91], [-9.27, -2.3, 24.85], [-9.51, -2.18, 21.97], [-10.1, -5.03, 22.18], [-3.77, -4.24, 33.2], [-4.63, -7.08, 33.57], [-4.63, -7.09, 30.62], [-3.77, -4.24, 30.49], [-3.77, -4.24, 27.7], [-4.63, -7.08, 27.7], [-4.6, -7.07, 24.88], [-3.83, -4.24, 24.9], [-3.85, -4.38, 22.06], [-4.6, -7.21, 22.11], [-7.37, -6.14, 33.2], [-8.24, -8.97, 33.57], [-8.24, -8.98, 30.62], [-7.37, -6.14, 30.49], [-7.37, -6.14, 27.7], [-8.24, -8.98, 27.7], [-8.18, -9.0, 24.79], [-7.39, -6.15, 24.78], [-7.34, -6.22, 21.55], [-8.01, -8.94, 21.91], [-10.98, -8.03, 33.2], [-11.84, -10.87, 33.57], [-11.84, -10.87, 30.62], [-10.98, -8.03, 30.49], [-10.98, -8.03, 27.7], [-11.84, -10.87, 27.7], [-11.83, -10.86, 24.78], [-10.92, -8.02, 24.75], [-10.92, -7.68, 21.49], [-11.66, -10.81, 21.92], [-5.5, -9.92, 33.2], [-2.9, -1.4, 33.57], [-2.9, -1.41, 30.62], [-5.5, -9.92, 30.49], [-5.5, -9.92, 27.7], [-2.91, -1.4, 27.7], [-2.93, -1.44, 24.81], [-5.47, -9.95, 24.76], [-5.23, -9.9, 21.4], [-3.21, -1.39, 21.97]], "largest_force_eV_per_A": 0.023}, "notes_on_the_results": {"warnings": ["The joined cell has rearranged, moving an atom of Y in YSe by 1.3 Å, and another search could end elsewhere."]}, "run_times": ["structure search with the learned potential PET-MAD and D3 (192 atoms): 386 s on 16 vCPUs (AMD EPYC).", "r²SCAN+rVV10 relaxation of a slab in our DFT code, 7 runs (60 to 192 atoms): 50 to 1,348 s each on 16 vCPUs (AMD EPYC).", "r²SCAN+rVV10 single point of a slab in our DFT code, 3 runs (192 atoms): 249 to 423 s each on 60 vCPUs (Intel Xeon).", "r²SCAN+rVV10 single point of a slab in our DFT code, 4 runs (60 to 132 atoms): 39 to 238 s each on 16 vCPUs (AMD EPYC)."]}